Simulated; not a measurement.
{"formula": "Tl2NpBr6", "space_group": "P-31m", "property": "Mössbauer parameters", "of": {"nucleus": "237Np"}, "method": {"name": "r²SCAN+rVV10", "program": "dft", "known_error": "In our tests its isomer shifts missed 6 measured ones by 6 mm/s on average, of a range of 92."}, "notes": ["The parameters are for atoms at rest. They are calculated with harder PAW data than usual. Velocities are for the γ ray of 59.54 keV. The coupling is eQVzz, for the ground level's tabulated quadrupole moment Q of +3886 mb (Stone, IAEA, INDC(NDS)-0833, 2021).", "The isomer shift is against NpAl₂, from the density at the nucleus by a straight line that is fitted to the measured shifts of 6 sites. So few sites, of which only one is in a metal, make the known error itself unsure. The one of Np(VI) was missed by 16 mm/s when it was left out of the fit. We haven't compared this nucleus's calculated couplings with measured ones.", "Spin–orbit coupling is left out, which can move the gradients at and beside Tl and Np. In our tests it moved some heavy elements' by next to nothing, and Bi's in Bi₂Se₃ by over half.", "The gradients are those of the magnetic state, whose order, uneven filling of the orbitals or slight distortion can give a site a gradient or an asymmetry that the structure's symmetry forbids.", "The remaining notes are on the crystal's structure and ground state.", "A partly filled 5f shell has several states in r²SCAN, and a calculation can end in one that is up to 0.1 eV per atom above the lowest, with another gap and another ranking of the magnetic orders.", "The ground state's moments on neptunium are the spins alone, without the orbital moments that spin–orbit coupling brings. The real moments on neptunium, and their order, may be quite different, or they may vanish.", "r²SCAN puts the filled 5f levels of neptunium too high and the empty ones too low, so the real gap may be much wider than r²SCAN's, as it was by 1.5 to 2 eV in our tests of three dioxides. The ground state leaves out spin–orbit coupling, which may narrow its gap.", "r²SCAN+rVV10 can choose the wrong magnetic order, or give one to a crystal that really has none."], "caution": "The crystal's structure or ground state is in some doubt; see the notes after the results.", "structure": {"cell": {"a": 7.977, "c": 6.314}, "sites": [["Tl", "2c", "1/3", "2/3", 0], ["Np", "1a", 0, 0, 0], ["Br", "6k", 0.2849, 0, 0.2511]], "relaxed_in": "r²SCAN+rVV10", "starting_structure": "a calculated one, made by putting other elements into a structure from the Materials Project or the Crystallography Open Database and relaxing it with the learned potential PET-OMat"}, "values": {"sites": {"Np": {"isomer_shift_mm_per_s": -2, "quadrupole_coupling_mm_per_s": null}}}, "ground_state": {"method": "r²SCAN+rVV10", "program": "dft", "energy_above_hull_meV_per_atom": 53, "magnetic_order": "ferromagnetic", "kind_of_order_is_decided_in_this_method": false}, "notes_on_the_results": {"notes": ["At Np the calculation gives a quadrupole coupling eQVzz of −10.33 mm/s, from Vzz = −5.28 along c and η = 0, with Vzz in 10²¹ V/m².", "No quadrupole coupling is given as a value, since the f shell may be partly filled, and this calculation can't be relied on for which of its orbitals are filled.", "No hyperfine field is given, since at Np it usually comes mostly from the 5f electrons' orbital moment, which needs spin–orbit coupling.", "The remaining notes are on the crystal's structure and ground state.", "The crystal lies 53 meV per atom above another structure of this formula, one from Alexandria in space group P2_1/c.", "The magnetic order is undecided, since the states that were compared may fill their orbitals differently."]}, "run_times": {"this_property": ["r²SCAN+rVV10 single point with electric field gradients (9 atoms, 150 k-points, spin-polarised, 800 eV cutoff): 2.0 min on 16 vCPUs (Intel Xeon)."]}}